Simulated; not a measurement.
{"formula": "Mg4PdAg5", "space_group": "C2/m", "property": "orbital make-up of the electronic states", "method": {"name": "r²SCAN, with Löwdin's projections of the states", "program": "our DFT code", "known_error": "In our tests on 61 crystals, our DFT code and VASP agreed within 0.05 eV on a centre and 1 point on a share nine times in ten, but another choice of orbitals often changes a share by 10 to 60% of itself, and typically moves a centre by 0.1 eV, or by 0.3 for an early metal's d and 0.7 for a metal's p."}, "notes": ["Our DFT code projects the states on free atoms' orbitals, made orthogonal by Löwdin's method, and our own script averages over energy, so counts and shares are approximate.", "A shell's centre is the mean energy of the middle 80% of its filled states, over all its element's atoms, and its marks are the means around their 10% and 90% points. Its count includes its share of the bonds, so a formally empty shell has one too.", "Energies are from the Fermi level, and states are counted down to −12 eV. A shell may have gaps between its marks, so its centre is a mean and needn't be a level. Weight in a distant band can pull a mark far out, and the centre too.", "Densities of states are of both spins, and are converged to about 5%, except beside narrow peaks and in dips. Those at the Fermi level are averaged over about 0.1 eV, so beside a steep edge they take in its tail."], "caution": "Some of these results are doubtful; see the notes after them.", "structure": {"cell": {"a": 14.188, "b": 4.518, "c": 5.699, "beta": 108.06}, "sites": [["Mg", "4i", 0.1932, 0, 0.2936], ["Mg", "4i", 0.4074, 0, 0.1089], ["Pd", "2a", 0, 0, 0], ["Ag", "2c", 0, 0, 0.5], ["Ag", "4i", 0.2021, 0, 0.8037], ["Ag", "4i", 0.3958, 0, 0.5992]], "relaxed_in": "r²SCAN", "starting_structure": "a calculated one from the Alexandria database"}, "values": {"filled_shells": {"Pd 4d": {"electrons_per_atom": 9.7, "centre_eV": -2.86, "lower_mark_eV": -4.3, "upper_mark_eV": -2.0}, "Ag 4d": {"electrons_per_atom": 9.9, "centre_eV": -5.22, "lower_mark_eV": -6.1, "upper_mark_eV": -4.0}}, "states_at_the_fermi_level_per_eV_per_atom": 0.3, "mean_states_per_eV_per_atom_in_ranges_from_the_fermi_level": {"−1.5 to 0 eV": 0.31, "−0.3 to 0 eV": 0.3, "0 to 0.3 eV": 0.29, "0 to 1.5 eV": 0.26}, "shares_at_the_fermi_level_percent": {"Ag 4d": 5, "Pd 4d": 5, "the rest": 90}, "states_at_the_fermi_level_per_eV_per_atom_of_its_element": {"Pd 4d": 0.15, "Ag 4d": 0.032}}, "ground_state": {"method": "r²SCAN", "program": "our DFT code", "energy_above_hull_meV_per_atom": 32, "magnetic_order": "none"}, "notes_on_the_results": {"notes": ["Within 1.5 eV of the Fermi level the density of states, per eV and atom and averaged over about 0.1 eV, is highest (0.34) at −0.45 eV. Within 1.5 eV of the Fermi level it is lowest (0.22) at the upper end of that range.", "The rest of the states lies in shells that aren't named, such as most elements' outer s, or in no orbital, as between the atoms. At the Fermi level it is so large that the named shells are a poor description. Most metals' empty p shells aren't projected on, so their neighbours' counts and shares take in part of that weight."]}, "run_times": {"this_property": ["Our DFT code, r²SCAN single point with density of states (10 atoms, 448 k-points, 2,700-point k-mesh for the density of states): 49 s on 16 vCPUs (AMD EPYC)."]}}